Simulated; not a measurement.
{"formula": "MnTi3S8", "space_group": "R-3m", "property": "electric field gradients and quadrupole couplings", "method": {"name": "r²SCAN+rVV10", "program": "dft", "known_error": "In our tests on 74 crystals, none a known magnet or with a U, 83 quadrupole couplings lay typically 10% from the measured ones, but small ones can be far off, and in four salts with nearly degenerate d orbitals Fe's Mössbauer splittings were mostly 1.6 to 3 times too large."}, "notes": ["The gradients are for atoms at rest. Vzz is the tensor's principal value of largest size. A coupling is the size of eQVzz/h, for the isotope's tabulated quadrupole moment Q (Stone, IAEA, INDC(NDS)-0833, 2021). A site's number counts its element's sites in the structure's order.", "The gradients are those of the magnetic state, whose order, uneven filling of the orbitals or slight distortion can give a site a gradient or an asymmetry that the structure's symmetry forbids. Where it makes a site's atoms differ, the largest is given. An NQR line leaves out the hyperfine field of that order, which would split it.", "The remaining notes are on the crystal's structure and ground state.", "r²SCAN+rVV10 can give a metal moments that are too large, or that the real one lacks, and can choose the wrong order."], "caution": "Some of these results are doubtful; see the notes after them.", "structure": {"cell": {"a": 6.766, "c": 17.744}, "sites": [["Mn", "3a", 0, 0, 0], ["Ti", "9e", 0.5, 0, 0], ["S", "6c", 0, 0, 0.2539], ["S", "18h", 0.1624, 0.8376, 0.0785]], "relaxed_in": "r²SCAN+rVV10", "starting_structure": "a calculated one from the Alexandria database"}, "values": {"sites": {"Mn": {"Vzz_1e21_V_per_m2": -1.98, "asymmetry": 0.03, "Vzz_axis": "along c", "isotope": "55Mn", "quadrupole_coupling_size_MHz": 15.8, "highest_NQR_line_MHz": 4.73}, "Ti": {"Vzz_1e21_V_per_m2": -1.74, "asymmetry": 0.21, "isotope": "49Ti", "quadrupole_coupling_size_MHz": 10.4, "highest_NQR_line_MHz": 2.21}, "S1": {"Vzz_1e21_V_per_m2": -1.45, "asymmetry": 0.01, "isotope": "33S", "quadrupole_coupling_size_MHz": 2.43, "highest_NQR_line_MHz": 1.21}, "S2": {"Vzz_1e21_V_per_m2": 7.19, "asymmetry": 0.24, "isotope": "33S", "quadrupole_coupling_size_MHz": 12.1, "highest_NQR_line_MHz": 6.09}}}, "ground_state": {"method": "r²SCAN+rVV10", "program": "dft", "energy_above_hull_meV_per_atom": 29, "magnetic_order": "antiferromagnetic"}, "notes_on_the_results": {"notes": ["By Löwdin's projections, Mn's d orbitals hold 5.43 electrons, and dxy + dx²−y² − (dxz + dyz)/2 − dz² is 0.00, with z along the axis of Vzz. These counts move charge from anions to cations, so they compare only between sites with like neighbours, and to about 0.03 electron. A positive imbalance makes Vzz more positive, but uneven p orbitals, which aren't counted, often outweigh it.", "At Ti, S1 and S2, a coarser mesh of k-points may change the gradient by up to a quarter, or by 0.04 × 10²¹ V/m² where it is small.", "The remaining notes are on the crystal's structure and ground state.", "The crystal's relaxation began in space group C2/m with 12 atoms in the primitive cell, and ended within 0.03 Å of the higher symmetry of space group R-3m.", "A non-collinear magnetic order, of which none was calculated, is likely to be lower.", "The ground state's bands, in r²SCAN+rVV10, touch or overlap only slightly, and that functional can close a real gap."]}, "run_times": {"this_property": ["r²SCAN+rVV10 single point with electric field gradients, 2 runs (24 atoms, spin-polarised): 41 s (200 k-points) and 83 s (420 k-points) on 16 vCPUs (AMD EPYC).", "r²SCAN+rVV10 single point (24 atoms, 192 k-points, spin-polarised): 80 s on 16 vCPUs (AMD EPYC).", "Together these used 54 vCPU-minutes."]}}